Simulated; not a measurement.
{"series": "Scattering at the faces of Cu (fcc), with a thin quenched layer of SiO2 with about 4 more O atoms on each nm²", "what_changes": "the face", "about": "These values are gathered from the members' own records, and the series may have further members that aren't given here. A pair of members is compared in the methods that have both. The methods disagree on it if two put it in opposite orders, each by more than any stated margin, and it's otherwise too close to tell if one is within that margin. Signs are counted likewise. A percentage is null where the mean size is within the margin. Agreement between methods doesn't show that they're right.", "quantities": [{"quantity": "drift_lost", "methods_and_checks": ["Plane-wave PAW DFT in the DFT code gave the probabilities with which the face reflects each Bloch state at the Fermi level of a half-infinite crystal into each other one. Boltzmann's equation then gave what that costs a current along the face, with the crystal's own band velocities and one mean free path for all states. Nothing is fitted. Structures were relaxed in r²SCAN (with rVV10 under a sheet), in cells about 1 nm wide, but for steps and ordered layers. A learned potential first relaxed any defects and roughness, and annealed or melted any cover that was laid at random, which may have ordered. All methods share those structures. Faces and their endings were chosen by their geometry, and not by their energies. drift_lost is 0 for a face that keeps every electron's velocity along it, and 1 for a diffuse one, and it passes 1 where electrons are turned back. One minus it is the specularity that gives a thick film the same resistivity under Fuchs' boundary condition on this crystal's own Fermi surface. That isn't the one that the free-electron formula would fit, nor the share that keeps its wavevector. The added resistivity times the thickness is for one such face on a film that is much thicker than the mean free path, and doesn't depend on that path. Both are means over the current's directions in the face, unless one is named. A point defect's cross-section is the rise in drift_lost over the flat bare face's, times the area for each defect. The atoms are frozen. Left out are roughness on scales beyond the cell, any conduction by surface states or by a covering layer itself, collisions while an electron lingers at the face, and a thin film's own quantised bands. This method missed its lab check. The main method differed from 14 measured rises in resistivity of thin single-crystal films, of 6 elemental metals, by a factor of 1.8 on average (all too low), with a guessed roughness or cover and the other face diffuse. In the one magnet it was over fourfold too low. It differed from 12 measured effects of covering or roughening a face by a factor of 2.0 on average, and on differences between one metal's covers did hardly better than predicting none. Nearly all of those measurements are from one laboratory. No compound has a firm check. Earlier calculations of scattering at faces missed too. For adsorbates in eight small cells, a cutoff of 570 eV, a thicker slab and a denser self-consistent mesh each moved drift_lost by at most 1.5%, four times the summed k-points by at most 3% (but one bare face's by 7%), and a deeper and finer relaxation by at most 6%. Cells 1.5 times as wide moved it by at most 3% for four rough faces and by +13% for an oxidised one, and raised four lone adsorbates' cross-sections by 0 to 23%. A smearing of 0.2 eV can itself change a face's reflections. Quantum wave packets, in tight-binding models fitted to DFT, were run on wide unrelaxed films 4 to 10 nm thick, with a lifetime of 15 fs. Their rise over the bulk's resistivity was the following multiple of this model's for the same finite film: 1.07 to 1.4 for rough Cu(111) and Cu(100), 1.4 to 1.6 for rough Rh(111), 1.6 to 2.4 for rough Mo(100), 0.8 to 0.9 for flat Cu(111), 1.2 to 1.3 for flat Rh(111), and 1.6 to 1.9 for flat Mo(100). On flat Cu(100) they gave a rise of 2 to 4%, where this model gives under 0.5%."], "members": [{"member": "Cu(111)"}, {"member": "Cu(100)", "note": "Its two samples' drift_lost differs by 0.16.", "r²SCAN": 0.475, "PBEsol": 0.469, "LAK": 0.483}, {"member": "Cu(110)"}]}, {"quantity": "one face's added resistivity times the film's thickness, in µΩ cm nm", "methods_and_checks": ["Plane-wave PAW DFT in the DFT code gave the probabilities with which the face reflects each Bloch state at the Fermi level of a half-infinite crystal into each other one. Boltzmann's equation then gave what that costs a current along the face, with the crystal's own band velocities and one mean free path for all states. Nothing is fitted. Structures were relaxed in r²SCAN (with rVV10 under a sheet), in cells about 1 nm wide, but for steps and ordered layers. A learned potential first relaxed any defects and roughness, and annealed or melted any cover that was laid at random, which may have ordered. All methods share those structures. Faces and their endings were chosen by their geometry, and not by their energies. drift_lost is 0 for a face that keeps every electron's velocity along it, and 1 for a diffuse one, and it passes 1 where electrons are turned back. One minus it is the specularity that gives a thick film the same resistivity under Fuchs' boundary condition on this crystal's own Fermi surface. That isn't the one that the free-electron formula would fit, nor the share that keeps its wavevector. The added resistivity times the thickness is for one such face on a film that is much thicker than the mean free path, and doesn't depend on that path. Both are means over the current's directions in the face, unless one is named. A point defect's cross-section is the rise in drift_lost over the flat bare face's, times the area for each defect. The atoms are frozen. Left out are roughness on scales beyond the cell, any conduction by surface states or by a covering layer itself, collisions while an electron lingers at the face, and a thin film's own quantised bands. This method missed its lab check. The main method differed from 14 measured rises in resistivity of thin single-crystal films, of 6 elemental metals, by a factor of 1.8 on average (all too low), with a guessed roughness or cover and the other face diffuse. In the one magnet it was over fourfold too low. It differed from 12 measured effects of covering or roughening a face by a factor of 2.0 on average, and on differences between one metal's covers did hardly better than predicting none. Nearly all of those measurements are from one laboratory. No compound has a firm check. Earlier calculations of scattering at faces missed too. For adsorbates in eight small cells, a cutoff of 570 eV, a thicker slab and a denser self-consistent mesh each moved drift_lost by at most 1.5%, four times the summed k-points by at most 3% (but one bare face's by 7%), and a deeper and finer relaxation by at most 6%. Cells 1.5 times as wide moved it by at most 3% for four rough faces and by +13% for an oxidised one, and raised four lone adsorbates' cross-sections by 0 to 23%. A smearing of 0.2 eV can itself change a face's reflections. Quantum wave packets, in tight-binding models fitted to DFT, were run on wide unrelaxed films 4 to 10 nm thick, with a lifetime of 15 fs. Their rise over the bulk's resistivity was the following multiple of this model's for the same finite film: 1.07 to 1.4 for rough Cu(111) and Cu(100), 1.4 to 1.6 for rough Rh(111), 1.6 to 2.4 for rough Mo(100), 0.8 to 0.9 for flat Cu(111), 1.2 to 1.3 for flat Rh(111), and 1.6 to 1.9 for flat Mo(100). On flat Cu(100) they gave a rise of 2 to 4%, where this model gives under 0.5%."], "members": [{"member": "Cu(111)"}, {"member": "Cu(100)", "note": "Its two samples' drift_lost differs by 0.16.", "r²SCAN": 5.42, "PBEsol": 5.38, "LAK": 5.51}, {"member": "Cu(110)"}]}]}